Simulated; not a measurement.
{"formula": "Cd(O2)Cl2", "space_group": "C2/m", "property": "orbital make-up of the electronic states", "method": {"name": "r²SCAN+rVV10, with Löwdin's projections of the states", "program": "our DFT code", "known_error": "In our tests on 61 crystals, our DFT code and VASP agreed within 0.05 eV on a centre and 1 point on a share nine times in ten, but another choice of orbitals often changes a share by 10 to 60% of itself, and typically moves a centre by 0.1 eV, or by 0.3 for an early metal's d and 0.7 for a metal's p."}, "notes": ["Our DFT code projects the states on free atoms' orbitals, made orthogonal by Löwdin's method, and our own script averages over energy, so counts and shares are approximate.", "A shell's centre is the mean energy of the middle 80% of its filled states, over all its element's atoms, and its marks are the means around their 10% and 90% points. Its count includes its share of the bonds, so a formally empty shell has one too.", "What a shell has below the lowest energy that is counted, as in the 2s bands of N, O and F, is left out, so its count can be short.", "In our tests against measurement (in arXiv:1505.05245 and arXiv:2007.11150), r²SCAN put the d states of Zn and Cd 1.6 to 3.2 eV too high.", "Energies are from the valence-band top, and states are counted down to −12 eV, or −17 for Cd 4d. A shell may have gaps between its marks, so its centre is a mean and needn't be a level. Weight in a distant band can pull a mark far out, and the centre too.", "The shares of the highest filled and the lowest empty state are means over any states that are degenerate with them. Those within 0.3 eV can differ, since a flatter band nearby can outweigh that state.", "The rest of the states lies in shells that aren't named, such as most elements' outer s, or in no orbital, as between the atoms. Most metals' empty p shells aren't projected on, so their neighbours' counts and shares take in part of that weight.", "The remaining notes are on the crystal's structure and ground state.", "Where the moments lie on non-metals, the gap in r²SCAN+rVV10 can be far narrower than a hybrid functional's.", "r²SCAN+rVV10 can choose the wrong magnetic order, or give one to a crystal that really has none."], "values": {"filled_shells": {"Cd 4d": {"electrons_per_atom": 10.0, "centre_eV": -7.24, "lower_mark_eV": -7.5, "upper_mark_eV": -6.7}, "Cl 3p": {"electrons_per_atom": 5.6, "centre_eV": -2.21, "lower_mark_eV": -4.2, "upper_mark_eV": -1.1}, "O 2p": {"electrons_per_atom": 3.7, "centre_eV": -4.55, "lower_mark_eV": -7.1, "upper_mark_eV": -0.1}}, "shares_within_0.3_eV_of_the_valence_band_top_percent": {"O 2p": 98, "Cl 3p": 1}, "shares_within_0.3_eV_of_the_conduction_band_bottom_percent": {"O 2p": 98, "the rest": 2}, "shares_of_the_highest_filled_state_percent": {"O 2p": 100}, "shares_of_the_lowest_empty_state_percent": {"O 2p": 98, "the rest": 2}}, "structure": {"cell": {"a": 6.645, "b": 3.824, "c": 8.503, "beta": 97.4}, "sites": [["Cd", "2a", 0, 0, 0], ["Cl", "4i", 0.3612, 0, 0.1705], ["O", "4i", 0.0801, 0, 0.4737]], "relaxed_in": "r²SCAN+rVV10", "starting_structure": "a calculated one from the Alexandria database"}, "ground_state": {"method": "r²SCAN+rVV10", "program": "our DFT code", "energy_above_hull_meV_per_atom": 6, "magnetic_order": "antiferromagnetic"}, "run_times": {"this_property": ["Our DFT code, r²SCAN+rVV10 single point with density of states (10 atoms, 196 k-points, 2,025-point k-mesh for the density of states, spin-polarised): 21 s on 16 vCPUs (AMD EPYC)."]}}